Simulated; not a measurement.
{"formula": "Ag3In", "space_group": "Pm-3m", "property": "phonon spectrum", "method": {"name": "harmonic phonons by finite displacements in r²SCAN", "program": "The DFT code for the forces and phonopy 4.13 for the interpolation, with our own scripts for the force constants and sums", "known_error": "In our tests on crystals that r²SCAN makes metals without moments, the entropy at 298 K was typically 2% from the measured one and at worst 13% too low (13 crystals), the highest optical frequency at Γ, without any longitudinal shift, typically 4% and at worst 14% (14), and the zone's boundary wasn't tested."}, "notes": ["The force constants are from frozen waves at 5 distinct wavevectors, on a superlattice that is at least 11 Å across.", "The electrons are smeared by 0.15 eV, which weakens any anomaly that comes from the Fermi surface.", "The sums over the modes are given whether or not the crystal survives to each temperature, and leave out anharmonicity, thermal expansion and the electrons' part.", "The k-points can move a metal's low modes far: in our tests a denser mesh raised one by half in one metal, and made a large imaginary one real in another.", "An instability that the Fermi surface causes between the calculated wavevectors could be missed, as could a weak one to a uniform strain.", "The Debye temperature is that of a Debye spectrum with the same mean frequency, and can lie far from the usual one, which rests on the sound waves.", "The dispersion's lines are in the reciprocal axes of the conventional cell, and run from Γ up to the wave that doubles the primitive cell. A point with * is interpolated, which is least sure for the lowest branches, and can make a real mode imaginary.", "The remaining notes are on the crystal's structure and ground state.", "A real form can lie above another if it is made at high pressure or temperature. DFT can also misrank two forms, as r²SCAN puts rutile above anatase, and hcp Co above bcc."], "caution": "The crystal's structure or ground state is in some doubt; see the notes after the results.", "values": {"has_imaginary_modes": false, "highest_frequency_cm-1": 157, "optical_frequencies_at_gamma_cm-1": [90, 90, 90, 96, 96, 96, 148, 148, 148], "frequencies_at_zone_boundary_cm-1": {"M": [61, 65, 65, 65, 88, 91, 91, 98, 125, 128, 136, 136], "R": [63, 63, 66, 66, 66, 69, 69, 69, 147, 157, 157, 157], "X": [66, 66, 68, 68, 88, 89, 110, 118, 118, 119, 122, 122]}, "dispersion_cm-1": {"(ζ, 0, 0)": {"ζ = 0": [0, 0, 0, 90, 90, 90, 96, 96, 96, 148, 148, 148], "ζ = 1/8*": [17, 17, 33, 89, 89, 89, 96, 97, 97, 146, 146, 146], "ζ = 1/4*": [35, 35, 63, 86, 86, 88, 94, 101, 101, 139, 139, 140], "ζ = 3/8*": [52, 52, 78, 78, 86, 88, 96, 109, 109, 130, 130, 130], "ζ = 1/2": [66, 66, 68, 68, 88, 89, 110, 118, 118, 119, 122, 122]}, "(ζ, ζ, 0)": {"ζ = 0": [0, 0, 0, 90, 90, 90, 96, 96, 96, 148, 148, 148], "ζ = 1/8*": [17, 24, 49, 87, 90, 90, 94, 96, 99, 143, 144, 145], "ζ = 1/4*": [34, 48, 80, 81, 86, 91, 91, 96, 112, 131, 136, 139], "ζ = 3/8*": [50, 69, 70, 71, 75, 91, 94, 113, 117, 126, 131, 137], "ζ = 1/2": [61, 65, 65, 65, 88, 91, 91, 98, 125, 128, 136, 136]}, "(ζ, ζ, ζ)": {"ζ = 0": [0, 0, 0, 90, 90, 90, 96, 96, 96, 148, 148, 148], "ζ = 1/8*": [24, 24, 60, 86, 89, 89, 96, 96, 99, 141, 143, 143], "ζ = 1/4": [45, 45, 77, 81, 81, 91, 91, 94, 113, 135, 141, 141], "ζ = 3/8*": [60, 60, 70, 70, 70, 75, 75, 77, 140, 147, 151, 151], "ζ = 1/2": [63, 63, 66, 66, 66, 69, 69, 69, 147, 157, 157, 157]}}, "density_of_states": {"bin_width_cm-1": 10, "percent_of_modes": [0, 0, 1, 2, 3, 6, 11, 15, 15, 8, 6, 4, 6, 14, 7, 1]}, "mean_frequency_cm-1": 95, "mean_frequency_by_element_cm-1": {"Ag": 93, "In": 100}, "debye_temperature_of_the_mean_frequency_K": 182, "widest_gap_cm-1": 0, "zero_point_energy_meV_per_atom": 17.6, "vibrational_free_energy_meV_per_atom": {"50 K": 16, "100 K": 9, "200 K": -22, "298 K": -64, "600 K": -239, "1000 K": -531}, "vibrational_entropy_J_per_K_mol_atoms": {"50 K": 8.3, "100 K": 20.8, "200 K": 36.6, "298 K": 46.3, "600 K": 63.5, "1000 K": 76.3}, "isochoric_heat_capacity_J_per_K_mol_atoms": {"50 K": 14.1, "100 K": 21.2, "200 K": 23.9, "298 K": 24.5, "600 K": 24.8, "1000 K": 24.9}, "isochoric_specific_heat_at_298_K_J_per_g_K": 0.223, "mean_on_site_force_constant_N_per_m": {"Ag": 61, "In": 75}, "rms_displacement_along_one_axis_at_298_K_Å": {"Ag": 0.113, "In": 0.106}, "rms_displacement_along_one_axis_at_0_K_Å": {"Ag": 0.044, "In": 0.041}}, "structure": {"cell": {"a": 4.186}, "sites": [["Ag", "3c", 0, 0.5, 0.5], ["In", "1a", 0, 0, 0]], "relaxed_in": "r²SCAN", "starting_structure": "a measured one from the Crystallography Open Database"}, "ground_state": {"method": "r²SCAN", "program": "dft", "energy_above_hull_meV_per_atom": 13, "magnetic_order": "none"}, "notes_on_the_results": {"notes": ["The zone's boundary is listed only where a wave doubles the cell. The softest mode there has 100% of its kinetic energy on Ag. Ag moves furthest.", "The spectrum has no gap wider than 6 cm⁻¹.", "The remaining notes are on the crystal's structure and ground state.", "The crystal lies 13 meV per atom above another structure of this formula, one built by analogy with a form of Au₃In, in space group Pmmn."]}, "run_times": {"this_property": ["r²SCAN single point (4 atoms, 2,000 k-points): 7 s on 4 vCPUs (Intel Xeon).", "r²SCAN single point, 8 runs: from 23 s (8 atoms, 10×10×10 k-mesh) to 2.4 min (16 atoms, 500 k-points) on 16 vCPUs, summing to 8.0 min.", "phonopy, phonon spectrum and thermal properties from given force constants (4 atoms): 1 s on 4 vCPUs (AMD EPYC).", "phonopy, phonon density of states from given force constants (4 atoms): 1 s on 4 vCPUs (AMD EPYC).", "phonopy, phonon dispersion from given force constants (4 atoms): 1 s on 4 vCPUs (AMD EPYC).", "Together these used 2.1 vCPU-hours."]}}